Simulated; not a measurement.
{"formula": "MgZn7O8", "space_group": "Cm", "property": "point defect", "of": {"defect": "Nd on Zn's site", "site": ["Zn", "2a", 0.0854, 0, 0.6678]}, "method": {"name": "HSE06 supercell at one k-point, with the atoms held where r²SCAN left them after a search in PBEsol, and corrected for its size, with the 4f electrons of Nd held in the core, as many as Nd³⁺ has", "program": "VASP 6.6.1, with our DFT code for the band gap and the permittivities, and pydefect 0.10.1 for the correction", "known_error": "This sort of defect wasn't checked systematically, but donors' levels deeper than 0.1 eV were 0.3 eV from measured ones on average, and anion vacancies' 0.5 eV; any level at which the 4f shell of Nd gains or loses an electron is missing, and so is any charge that needs one."}, "notes": ["Charges from +1 to −1 were calculated, in a supercell of 64 atoms whose images lie 10.0 Å apart. There, at one mean-value k-point, away from Γ, VASP relaxed ten defect structures with PBEsol, and then, with r²SCAN, the best at each charge that the defect held. A relaxation stops, often at its first step in the second functional, once it is predicted to gain under 4 meV more in the first or 8 meV in the second, and that gain is counted. One that runs out of steps may have up to 50 meV left. The size correction (after Kumagai and Oba) uses a static permittivity of 8.2 to 9.1 by axis. Of three sites it is on the one that is lowest at a charge of +1, by 0.03 and 0.09 eV in PBEsol. Its other charges were started only there, and on another site its levels may differ. Of the five sites that Zn has, only three were calculated.", "The 4f electrons of Nd are held in the core, so any band edge, level or trapping that they would bring is left out.", "A DX centre isn't ruled out, since the search has missed that deep state of charge −1 in other such donors. Only the nearest neighbours are listed, so longer bonds may be left out.", "The remaining notes are on the crystal's structure and ground state.", "The gap of an oxide of Zn, Cd, In or tetravalent Sn in r²SCAN is often half the real one."], "caution": "Some of these results are doubtful; see the notes after them.", "structure": {"cell": {"a": 10.398, "b": 6.478, "c": 7.649, "beta": 132.82}, "sites": [["Mg", "2a", 0, 0, 0], ["Zn", "2a", 0.0854, 0, 0.6678], ["Zn", "2a", 0.5023, 0, 0.0019], ["Zn", "2a", 0.5832, 0, 0.6656], ["Zn", "4b", 0.2499, 0.2514, 0.4994], ["Zn", "4b", 0.3349, 0.2482, 0.167], ["O", "2a", 0.1894, 0, 0.9999], ["O", "2a", 0.2754, 0, 0.6672], ["O", "2a", 0.6926, 0, 0.0006], ["O", "2a", 0.775, 0, 0.6682], ["O", "4b", 0.0245, 0.2493, 0.166], ["O", "4b", 0.441, 0.2505, 0.5001]], "relaxed_in": "r²SCAN", "starting_structure": "an ordered model of a disordered alloy, made by putting other elements into a structure from the Materials Project or the Crystallography Open Database and relaxing it with the learned potential PET-OMat"}, "values": {"host_band_gap_eV": 2.82, "stable_charges": [1, 0], "transition_levels": [{"charges": "+1/0", "above_valence_band_eV": 2.77, "below_conduction_band_eV": 0.04, "kind": "shallow donor"}]}, "ground_state": {"method": "r²SCAN", "program": "our DFT code", "energy_above_hull_meV_per_atom": 12, "magnetic_order": "none"}, "notes_on_the_results": {"notes": ["VASP then ran HSE06 on two of the defect's structures and on the perfect cell, with the atoms held. Those are the states that were stable in r²SCAN or might become so, and the hybrid hasn't tested any other charge. The valence-band top is the perfect cell's highest level, moved by r²SCAN's step from its k-point to the true top, and the gap of 2.8 eV is HSE06's by our DFT code.", "As the Fermi level rises through the gap, the defect's charge goes from +1 to 0. (+1/0) is shallow: no deeper state of its electron was found, and a hydrogen-like model with a calculated band mass of 0.23 free-electron masses binds it by roughly 0.044 eV. No negative state was found to be stable in the gap.", "Counting from the valence-band top, the study from r²SCAN's energies, in the same gap, has (+1/0) shallow, about 0.044 eV from the conduction-band bottom by a hydrogen-like model.", "At a charge of +1, it has 4 O at 2.23 to 2.27 Å, where Zn had 4 O at 1.97 Å.", "In HSE06 some of the charge is in a band at a charge of 0, so that state is left out.", "At a charge of +1, HSE06 leaves a force of 0.7 eV/Å, net of any in the perfect cell, on an atom, so that state might gain up to some tenths of an eV by relaxing.", "These further numbers aren't settled. A state at a charge of 0 isn't counted, since some of the charge is in a band. If it is counted, then by HSE06's own states, at +1 and 0, (+1/0) lies 0.53 eV inside the conduction band. The energy of so spread an electron depends on the cell. At its one k-point, the perfect crystal's lowest empty level lies 0.96 eV above the conduction-band bottom, and the electron gains up to 0.17 eV by exchange with itself.", "A shallow level's depth isn't the hybrid's own, since the model takes its mass and permittivity from the study in r²SCAN. HSE06 often makes so wide a gap too narrow, by a few tenths of an eV or, in the widest, by over 2 eV, so levels may lie further from one edge or both than is given, and one just inside the true gap may be missed."]}, "run_times": {"this_property": ["Our DFT code, r²SCAN single point (16 atoms, 45 k-points): 9 s on 4 vCPUs (AMD EPYC 9R45).", "Our DFT code, HSE06 single point (16 atoms, 45 k-points): 49 s on 16 vCPUs (Intel Xeon 6975P-C).", "Our DFT code, r²SCAN single point with band energies (16 atoms, 100 k-points, bands at 4 k-points): 26 s on 4 vCPUs (Intel Xeon 6975P-C).", "Our DFT code, r²SCAN DFPT Γ-point phonons, permittivity and Born charges with their ground state (16 atoms, 96 k-points, 336-point k-mesh for the density and further k-points of its own for the field's response): 19 min on 4 vCPUs (Intel Xeon Platinum 8488C).", "pydefect, finite-size charge corrections, 10 runs: 2 to 3 s each on 4 vCPUs (AMD EPYC), summing to 24 s.", "Its runs, timed or not, include those on the perfect crystal, and the semilocal search for the defect's structures."]}}